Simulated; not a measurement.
{"formula": "Li4PbPdO6", "space_group": "C2", "property": "Bader charges", "method": {"name": "r²SCAN, with Bader's analysis of the density", "program": "our DFT code", "known_error": "In our tests on over 100 crystals, our DFT code's and VASP's mean charges of an element differed by 0.01 e in the median, and by about 0.3 e at most, in perchlorates, where our DFT code's match a calculation with all the electrons."}, "notes": ["A Bader charge is not an oxidation state: in a salt it's usually smaller, and in an alloy it also counts how the atoms share the space.", "Our own script averages the atoms' charges, and gives any maximum of the density on a bond between two like atoms of a non-metal or metalloid to those atoms.", "The values leave out spin–orbit coupling.", "The remaining notes are on the crystal's structure and ground state.", "In our tests on compounds of Rh, Ir, Pd, Pt or Au with oxygen or a halogen, the gap in r²SCAN was typically 30 to 50% narrower than HSE06's, which may itself be too wide."], "structure": {"cell": {"a": 5.284, "b": 9.326, "c": 5.15, "beta": 108.33}, "sites": [["Li", "2a", 0, 0, 0], ["Li", "2a", 0, 0.2895, 0], ["Li", "2a", 0, 0.6174, 0], ["Li", "2b", 0, 0.4701, 0.5], ["Pb", "2b", 0, 0.805, 0.5], ["Pd", "2b", 0, 0.1357, 0.5], ["O", "4c", 0.227, 0.2878, 0.7376], ["O", "4c", 0.2384, 0.1373, 0.2637], ["O", "4c", 0.2274, 0.9818, 0.7403]], "relaxed_in": "r²SCAN", "starting_structure": "a calculated one from the Open Quantum Materials Database"}, "values": {"mean_charges_e": {"Li": 0.91, "Pb": 2.05, "Pd": 1.43, "O": -1.19}, "mean_basin_volumes_Å3": {"Li": 3.1, "Pb": 13.5, "Pd": 10.6, "O": 14.0}}, "ground_state": {"method": "r²SCAN", "program": "our DFT code", "energy_above_hull_meV_per_atom": 0, "magnetic_order": "none"}, "run_times": {"this_property": ["Our DFT code, r²SCAN single point with Bader charges (12 atoms, 288 k-points): 35 s on 4 vCPUs (Intel Xeon)."]}}